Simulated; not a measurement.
{"formula": "K4Mn3F12", "space_group": "I4_1/amd", "property": "orbital make-up of the electronic states", "method": {"name": "r²SCAN+U (U = 1.7 eV on Mn), with Löwdin's projections of the states", "program": "our DFT code", "known_error": "In our tests on eleven compounds of Cr to Ni, VASP's U, which acts on other orbitals than our DFT code's, gave the d states 1 to 9 points more of the valence edge, in one made the lowest empty state another band's, and moved the d states' centre up by up to 0.4 eV and the anion's p down by up to 0.6 in the five where those were compared, while another choice of orbitals often changes a share by 10 to 60% of itself."}, "notes": ["Our DFT code projects the states on free atoms' orbitals, made orthogonal by Löwdin's method, and our own script averages over energy, so counts and shares are approximate.", "A shell's centre is the mean energy of the middle 80% of its filled states, over all its element's atoms, and its marks are the means around their 10% and 90% points. Its count includes its share of the bonds, so a formally empty shell has one too.", "What a shell has below the lowest energy that is counted, as in the 2s bands of N, O and F, is left out, so its count can be short.", "Energies are from the valence-band top, and states are counted down to −12 eV, or −17 for K 3p. A shell may have gaps between its marks, so its centre is a mean and needn't be a level. Weight in a distant band can pull a mark far out, and the centre too.", "The U lowers the filled states of the shell that it acts on and raises the empty ones, so these figures depend on its size.", "The shares of the highest filled and the lowest empty state are means over any states that are degenerate with them. Those within 0.3 eV can differ, since a flatter band nearby can outweigh that state.", "The rest of the states lies in shells that aren't named, such as most elements' outer s, or in no orbital, as between the atoms. Most metals' empty p shells aren't projected on, so their neighbours' counts and shares take in part of that weight.", "The remaining notes are on the crystal's structure and ground state.", "In our tests on five chlorides and bromides, the gap in r²SCAN with a U was up to 1.5 eV too narrow. We have tested no fluoride, whose gap may be several eV too narrow.", "r²SCAN+U can choose the wrong magnetic order, or give one to a crystal that really has none."], "caution": "The crystal's structure or ground state is in some doubt; see the notes after the results.", "values": {"filled_shells": {"K 3p": {"electrons_per_atom": 6.0, "centre_eV": -12.34, "lower_mark_eV": -12.4, "upper_mark_eV": -12.3}, "Mn 3d": {"electrons_per_atom": 4.9, "centre_eV": -3.34, "lower_mark_eV": -6.2, "upper_mark_eV": -0.6}, "F 2p": {"electrons_per_atom": 5.7, "centre_eV": -4.25, "lower_mark_eV": -5.9, "upper_mark_eV": -2.9}}, "shares_within_0.3_eV_of_the_valence_band_top_percent": {"Mn 3d": 72, "F 2p": 24, "the rest": 3}, "shares_within_0.3_eV_of_the_conduction_band_bottom_percent": {"Mn 3d": 63, "F 2p": 33, "the rest": 4}, "shares_of_the_highest_filled_state_percent": {"Mn 3d": 69, "F 2p": 29, "the rest": 2}, "shares_of_the_lowest_empty_state_percent": {"Mn 3d": 64, "F 2p": 32, "the rest": 4}}, "structure": {"origin_choice": 2, "cell": {"a": 8.356, "c": 16.31}, "sites": [["K", "16f", 0.2756, 0, 0], ["Mn", "4a", 0, 0.75, 0.125], ["Mn", "8e", 0, 0.25, 0.1205], ["F", "8e", 0, 0.25, 0.0035], ["F", "8e", 0, 0.25, 0.2346], ["F", "16h", 0, 0.0025, 0.8789], ["F", "16h", 0, 0.0299, 0.6305]], "relaxed_in": "r²SCAN+U (U = 1.7 eV on Mn)", "starting_structure": "a measured one from the Crystallography Open Database"}, "ground_state": {"method": "r²SCAN+U", "program": "our DFT code", "energy_above_hull_meV_per_atom": 0, "magnetic_order": "antiferromagnetic"}, "notes_on_the_results": {"notes": ["The highest energy at which K 3p holds most of the states is −12.19 eV, and the next band begins 5.10 eV above that.", "The remaining notes are on the crystal's structure and ground state.", "The electrons with a U may settle in several states, and this is the lowest that a search found in this cell."]}, "run_times": {"this_property": ["Our DFT code, r²SCAN+U single point with density of states (38 atoms, 4×4×4 k-mesh, 8×8×8 k-mesh for the density of states, spin-polarised): 4.8 min on 16 vCPUs (AMD EPYC)."]}}